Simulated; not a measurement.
{"formula": "GdVF6", "space_group": "Fm-3m", "property": "effective masses", "method": {"name": "r²SCAN+U without spin–orbit coupling or phonons, as the bare bands' conductivity masses, averaged over each edge's carriers at 300 K", "program": "The DFT code and BoltzTraP2 26.3.1"}, "notes": ["The distance to the next band is the least at one k-point, among the states within 0.1 eV of the edge.", "The masses are averaged over magnetic domains.", "A density-of-states mass is that of one band with both spins which would hold as many carriers.", "Spin–orbit coupling on its heavy atoms can change the masses markedly.", "The moments are held in their order, which a real crystal may have lost at 300 K. Another order, even of nearly the same energy, can halve or double a heavy mass.", "These masses can depend strongly on the U, and with the same U two codes differed by a quarter in one of our tests. Real carriers in such a crystal may hop as small polarons, which are left out.", "The remaining notes are on the crystal's structure and ground state.", "In our tests on five chlorides and bromides, the gap in r²SCAN with a U was up to 1.5 eV too narrow. We have tested no fluoride, whose gap may be several eV too narrow.", "r²SCAN+U can choose the wrong magnetic order, or give one to a crystal that really has none."], "caution": "Some of these results are doubtful; see the notes after them.", "values": {"electron_mass_mₑ": 9.0, "electron_density_of_states_mass_mₑ": 4.1, "effective_density_of_conduction_states_at_300_K_per_cm3": 2.1e+20, "conduction_bottom_at": "Γ", "distance_to_the_next_conduction_band_of_its_spin_eV": 1.51, "distance_to_the_conduction_bottom_of_the_other_spin_eV": 1.16, "hole_mass_mₑ": 17, "hole_density_of_states_mass_mₑ": 15, "effective_density_of_valence_states_at_300_K_per_cm3": 1.4e+21, "valence_top_at": "X", "distance_to_the_next_valence_band_of_its_spin_eV": 0.0, "distance_to_the_valence_top_of_the_other_spin_eV": "over 3"}, "structure": {"cell": {"a": 8.316}, "sites": [["Gd", "4a", 0, 0, 0], ["V", "4b", 0.5, 0.5, 0.5], ["F", "24e", 0.2667, 0, 0]], "relaxed_in": "r²SCAN+U (U = 1 eV on V)", "starting_structure": "a calculated one from the Open Quantum Materials Database"}, "ground_state": {"method": "r²SCAN+U", "program": "dft", "energy_above_hull_meV_per_atom": 71, "magnetic_order": "ferrimagnetic", "kind_of_order_is_decided_in_this_method": false}, "notes_on_the_results": {"notes": ["Holes, whose edge lies at X: 16.8 mₑ in all directions. Their density-of-states mass, that of one band with both spins which would hold as many carriers as all their valleys do, is 14.6 mₑ. At the edge's own wavevector, the next band of its spin lies 0.16 eV lower. Among the states within 0.1 eV of the edge, that vertical distance falls to zero. The other spin's edge lies about 3.09 eV lower.", "The gap of these bands, 1.74 eV, is well under HSE06's, 3.56, but HSE06 can overstate the gaps of such compounds, so either may be the nearer.", "The remaining notes are on the crystal's structure and ground state.", "The magnetic order is undecided, since the lowest states are too close to rank with confidence.", "The gap depends on the order: in r²SCAN+U and on the same k-points, another state, with opposed spins and no net moment, has a gap that is 0.09 eV wider."], "on_the_method": {"known_error": "We have no test on magnets or on bands as narrow as its electrons' and holes', whose masses depend strongly on the functional and the U, and whose real carriers often hop as small polarons."}}, "run_times": {"this_property": ["r²SCAN+U single point with band energies (8 atoms, 320 k-points, bands at 44 k-points, spin-polarised): 24 s on 4 vCPUs (Intel Xeon).", "r²SCAN+U single point with band energies, 3 runs (8 atoms, 320 k-points, spin-polarised): from 8 s (bands at 261 k-points) to 22 s (bands at 320 k-points) on 16 vCPUs, summing to 38 s.", "BoltzTraP2, band interpolation and Boltzmann transport (8 atoms, 3 bands, 265 irreducible k-points): 4 s on 4 vCPUs (AMD EPYC).", "Together these used 12 vCPU-minutes."]}}